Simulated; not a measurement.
{"formula": "K2ZnP4O12", "space_group": "Cc", "property": "Bader charges", "method": {"name": "r²SCAN, with Bader's analysis of the density", "program": "our DFT code", "known_error": "In our tests on over 100 crystals, our DFT code's and VASP's mean charges of an element differed by 0.01 e in the median, and by about 0.3 e at most, in perchlorates, where our DFT code's match a calculation with all the electrons."}, "notes": ["Sites are numbered by element in the order of the structure's list, and are given only where an element's atoms differ by 0.05 e or more.", "A Bader charge is not an oxidation state: in a salt it's usually smaller, and in an alloy it also counts how the atoms share the space.", "Our own script averages the atoms' charges, and gives any maximum of the density on a bond between two like atoms of a non-metal or metalloid to those atoms.", "The remaining notes are on the crystal's structure and ground state.", "The gap in r²SCAN is typically 20 to 30% too narrow, by our tests."], "values": {"mean_charges_e": {"K": 0.9, "Zn": 1.49, "P": 3.87, "O": -1.56}, "charges_of_unlike_sites_e": {"O1": -1.54, "O2": -1.61, "O3": -1.61, "O4": -1.62, "O5": -1.54, "O6": -1.55, "O7": -1.53, "O8": -1.53, "O9": -1.61, "O10": -1.55, "O11": -1.53, "O12": -1.54}, "mean_basin_volumes_Å3": {"K": 20.1, "Zn": 8.9, "P": 2.9, "O": 16.1}}, "structure": {"cell": {"a": 11.106, "b": 12.519, "c": 7.651, "beta": 102.7}, "sites": [["K", "4a", 0, 0.1261, 0], ["K", "4a", 0.2001, 0.3655, 0.8337], ["Zn", "4a", 0.367, 0.1553, 0.1684], ["P", "4a", 0.0316, 0.1599, 0.494], ["P", "4a", 0.1867, 0.3114, 0.3394], ["P", "4a", 0.2587, 0.0736, 0.7567], ["P", "4a", 0.4795, 0.0765, 0.6011], ["O", "4a", 0.0019, 0.2368, 0.6282], ["O", "4a", 0.0834, 0.2216, 0.3407], ["O", "4a", 0.1016, 0.4115, 0.2581], ["O", "4a", 0.1482, 0.0897, 0.5868], ["O", "4a", 0.2382, 0.142, 0.9075], ["O", "4a", 0.2559, 0.3407, 0.5203], ["O", "4a", 0.2567, 0.2787, 0.2014], ["O", "4a", 0.27, 0.0444, 0.2788], ["O", "4a", 0.3737, 0.1234, 0.6909], ["O", "4a", 0.4379, 0.4161, 0.8983], ["O", "4a", 0.4673, 0.0411, 0.0743], ["O", "4a", 0.4893, 0.1489, 0.4497]], "relaxed_in": "r²SCAN", "starting_structure": "a calculated one from the Materials Project"}, "ground_state": {"method": "r²SCAN", "program": "our DFT code", "energy_above_hull_meV_per_atom": 5, "magnetic_order": "none"}, "notes_on_the_results": {"notes": ["The basins leave out 2% of the cell, where the density is under 0.001 electrons per bohr³."]}, "run_times": {"this_property": ["Our DFT code, r²SCAN single point with Bader charges (38 atoms, 75 k-points): 45 s on 16 vCPUs (AMD EPYC)."]}}